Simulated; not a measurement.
{"formula": "Pd6Sn2As", "space_group": "P-62m", "property": "orbital make-up of the electronic states", "method": {"name": "r²SCAN, with Löwdin's projections of the states", "program": "our DFT code", "known_error": "In our tests on 61 crystals, our DFT code and VASP agreed within 0.05 eV on a centre and 1 point on a share nine times in ten, but another choice of orbitals often changes a share by 10 to 60% of itself, and typically moves a centre by 0.1 eV, or by 0.3 for an early metal's d and 0.7 for a metal's p."}, "notes": ["Our DFT code projects the states on free atoms' orbitals, made orthogonal by Löwdin's method, and our own script averages over energy, so counts and shares are approximate.", "A shell's centre is the mean energy of the middle 80% of its filled states, over all its element's atoms, and its marks are the means around their 10% and 90% points. Its count includes its share of the bonds, so a formally empty shell has one too.", "Energies are from the Fermi level, and states are counted down to −12 eV, or −17 for Sn 5s, Sn 5p, As 4s and As 4p. A shell may have gaps between its marks, so its centre is a mean and needn't be a level. Weight in a distant band can pull a mark far out, and the centre too.", "Densities of states are of both spins, and are converged to about 5%, except beside narrow peaks and in dips. Those at the Fermi level are averaged over about 0.1 eV, so beside a steep edge they take in its tail.", "The rest of the states lies in shells that aren't named, such as most elements' outer s, or in no orbital, as between the atoms. Most metals' empty p shells aren't projected on, so their neighbours' counts and shares take in part of that weight.", "These states are calculated without spin–orbit coupling, which would split Sn 5p."], "structure": {"cell": {"a": 7.058, "c": 3.45}, "sites": [["Pd", "3f", 0.2602, 0, 0], ["Pd", "3g", 0.6155, 0, 0.5], ["Sn", "2c", "1/3", "2/3", 0], ["As", "1b", 0, 0, 0.5]], "relaxed_in": "r²SCAN", "starting_structure": "a calculated one from the Alexandria database"}, "values": {"filled_shells": {"Pd 4d": {"electrons_per_atom": 9.3, "centre_eV": -3.49, "lower_mark_eV": -5.4, "upper_mark_eV": -2.0}, "Sn 5s": {"electrons_per_atom": 1.4, "centre_eV": -8.44, "lower_mark_eV": -10.1, "upper_mark_eV": -2.4}, "Sn 5p": {"electrons_per_atom": 2.6, "centre_eV": -4.15, "lower_mark_eV": -6.6, "upper_mark_eV": -1.1}, "As 4s": {"electrons_per_atom": 1.6, "centre_eV": -12.43, "lower_mark_eV": -13.5, "upper_mark_eV": -4.1}, "As 4p": {"electrons_per_atom": 3.5, "centre_eV": -5.29, "lower_mark_eV": -6.9, "upper_mark_eV": -1.3}}, "states_at_the_fermi_level_per_eV_per_atom": 0.2, "mean_states_per_eV_per_atom_in_ranges_from_the_fermi_level": {"−1.5 to 0 eV": 0.29, "−0.3 to 0 eV": 0.16, "0 to 0.3 eV": 0.26, "0 to 1.5 eV": 0.39}, "shares_at_the_fermi_level_percent": {"Pd 4d": 41, "Sn 5p": 29, "As 4p": 13, "Sn 5s": 5, "As 4s": 3, "the rest": 9}, "states_at_the_fermi_level_per_eV_per_atom_of_its_element": {"Pd 4d": 0.12, "Sn 5s": 0.045, "Sn 5p": 0.26, "As 4s": 0.056, "As 4p": 0.23}}, "ground_state": {"method": "r²SCAN", "program": "our DFT code", "energy_above_hull_meV_per_atom": 0, "magnetic_order": "none"}, "notes_on_the_results": {"notes": ["Within 1.5 eV of the Fermi level the density of states, per eV and atom and averaged over about 0.1 eV, is highest (0.55) at the lower end of that range. Within 1.5 eV of the Fermi level it is lowest (0.16) at −0.25 eV."]}, "run_times": {"this_property": ["Our DFT code, r²SCAN single point with density of states (9 atoms, 360 k-points, 2,299-point k-mesh for the density of states): 28 s on 16 vCPUs (AMD EPYC)."]}}